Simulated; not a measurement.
{"formula": "La3Pd4Zn2", "space_group": "C2/m", "property": "relaxed structure and formation energy", "method": {"name": "r²SCAN", "program": "dft", "known_error": "On alloys and other crystals with few anions or none in our tests, it missed measured formation enthalpies by 0.05 eV per atom and volumes by 1.5% on average. Its competing phases and elements may have used any of our builds. Put on one zero, their energies agreed within 0.13 meV per atom in nine of ten, but about one magnetic run in fifty ended in another state."}, "notes": ["A learned potential took the relaxation's first steps, and DFT finished it. No distortion of lower symmetry was looked for, except any that an order of spins or orbitals brings, so the crystal may be unstable against one.", "The hull is built from a list of measured and predicted phases of these elements, in the same method. Most of those were relaxed by a learned potential and then loosely by DFT, which in a few left the potential's cell as it was.", "In our tests the cohesive energies of 22 transition metals missed by 0.4 eV per atom on average, and a compound carries its elements' errors in proportion.", "The states at the Fermi level are averaged over about 0.1 eV.", "A label such as La1 counts that element's sites, in the structure's order.", "The formation energy is relative to double hcp La, fcc Pd (ferromagnetic in r²SCAN, unlike the real metal; the moments lower that metal by about 10 meV per Pd atom) and hcp Zn.", "Our list of phases has no other structure of this formula, so none was compared."], "structure": {"cell": {"a": 11.415, "b": 4.324, "c": 8.818, "beta": 113.56}, "sites": [["La", "2a", 0, 0, 0], ["La", "4i", 0.3553, 0, 0.311], ["Pd", "4i", 0.0817, 0, 0.4121], ["Pd", "4i", 0.2911, 0, 0.9312], ["Zn", "4i", 0.3461, 0, 0.6759]], "relaxed_in": "r²SCAN", "before_relaxation": {"source": "a calculated one from the Alexandria database", "space_group": "C2/m", "cell": {"a": 11.443, "b": 4.352, "c": 8.903, "beta": 114.27}, "sites": [["La", "2a", 0, 0, 0], ["La", "4i", 0.3561, 0, 0.3101], ["Pd", "4i", 0.0806, 0, 0.4125], ["Pd", "4i", 0.2914, 0, 0.9322], ["Zn", "4i", 0.3445, 0, 0.6752]]}}, "values": {"formation_energy_eV_per_atom": -0.768, "energy_above_hull_meV_per_atom": 11, "cohesive_energy_eV_per_atom": 4.23, "band_gap_eV": 0.0, "states_at_fermi_level_per_eV_per_atom": 0.62, "unenhanced_sommerfeld_coefficient_mJ_per_K2_per_mol_of_atoms": 1.46, "density_g_per_cm3": 8.1, "volume_Å3_per_atom": 22.17, "magnetic_order": "none", "dimensions_of_bonding": 3, "is_polar": false, "nearest_neighbours_Å": {"Pd–Zn": 2.54, "La–Pd": 3.03}, "neighbours": {"La1": "8 Pd (4 at 3.09, 2 at 3.37 and 2 at 3.61 Å), 4 Zn at 3.45 Å and 2 La at 3.88 Å", "La2": "8 Pd at 3.03 to 3.57 Å, 4 Zn (2 at 3.19, 1 at 3.26 and 1 at 3.36 Å) and 2 La at 3.64 and 3.88 Å", "Pd1": "3 Zn (2 at 2.54 and 1 at 2.99 Å, the nearest two 116° apart), 1 Pd at 2.86 Å and 5 La (2 at 3.12, 2 at 3.21 and 1 at 3.37 Å)", "Pd2": "1 Zn at 2.57 Å, 2 Pd at 2.82 Å and 6 La (5 at 3.03 to 3.13 and 1 at 3.61 Å)", "Zn": "4 Pd (2 at 2.54, 1 at 2.57 and 1 at 2.99 Å) and 6 La at 3.19 to 3.45 Å"}, "shortest_distances_of_other_pairs_Å": {"Zn–Zn": 3.7}, "lowest_mixture_of_other_formulas": [{"formula": "LaPdZn", "space_group": "Pnma", "share_of_atoms": 0.476, "formation_energy_eV_per_atom": -0.723, "structure_is_from": "the Materials Project"}, {"formula": "La6Pd13Zn4", "space_group": "Im-3m", "share_of_atoms": 0.365, "formation_energy_eV_per_atom": -0.825, "structure_is_from": "the Materials Project"}, {"formula": "LaPd", "space_group": "Cmcm", "share_of_atoms": 0.159, "formation_energy_eV_per_atom": -0.844, "structure_is_from": "the Materials Project"}], "energy_above_that_mixture_meV_per_atom": 11}, "notes_on_the_results": {"notes": ["The relaxed crystal is itself among the listed phases, one from Alexandria.", "No lower state came from starting with parallel or opposed spins."]}, "run_times": {"relaxation_and_ground_state": ["The learned potential PET-MAD, first guess at the structure, which DFT may not use (9 atoms): 16 s on 4 vCPUs (AMD EPYC).", "r²SCAN single point, 3 runs (9 atoms): from 15 s (192 k-points, light settings) to 16 s (180 k-points, light settings) on 4 vCPUs (AMD EPYC), summing to 47 s.", "r²SCAN single point, 9 runs: from 7 s (9 atoms, 180 k-points, spin-polarised, light settings) to 26 s (18 atoms, 96 k-points, spin-polarised, light settings) on 16 vCPUs (AMD EPYC), summing to 2.1 min.", "r²SCAN relaxation (9 atoms, 240 k-points, 7 steps): 24 s on 16 vCPUs (AMD EPYC).", "r²SCAN single point with band energies (9 atoms, 240 k-points, bands at 314 k-points): 21 s on 16 vCPUs (AMD EPYC).", "Together these used 50 vCPU-minutes."]}}